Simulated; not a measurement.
{"formula": "Er2HfS5", "space_group": "Pnma", "property": "point defect", "of": {"defect": "interstitial Hf"}, "method": {"name": "DD-RSH-CAM supercell at one k-point, with the atoms held where r²SCAN left them after a search in PBEsol, and corrected for its size", "program": "VASP 6.6.1, with our DFT code for the band gap and the permittivities, and pydefect 0.10.1 for the correction"}, "notes": ["Charges from +4 to 0 were calculated, in a supercell of 64 atoms whose images lie 10.5 Å apart. There, at one mean-value k-point, away from Γ, VASP relaxed 15 defect structures with PBEsol, and then, with r²SCAN, the best at each charge that the defect held. A relaxation stops, often at its first step in the second functional, once it is predicted to gain under 4 meV more in the first or 8 meV in the second, and that gain is counted. One that runs out of steps may have up to 50 meV left. The size correction (after Kumagai and Oba) uses a static permittivity of 16.8 to 19.1 by axis.", "Only its likeliest places were calculated, so a lower one may have been missed.", "The remaining notes are on the crystal's structure and ground state.", "Er is calculated as trivalent, with its 4f electrons held in the core, so their moment and levels are left out. Its PAW file is pslibrary's, regenerated with an added f projector that was set by agreement with VASP.", "The gap in r²SCAN is typically 20 to 30% too narrow, by our tests.", "The ground state's values with spin–orbit coupling are our DFT code's without it, plus the changes that VASP finds in r²SCAN, since our DFT code can't add it with our PAW files that hold 4f electrons in the core."], "caution": "Some of these results are doubtful; see the notes after them.", "structure": {"cell": {"a": 11.498, "b": 7.657, "c": 7.207}, "sites": [["Er", "8d", 0.1793, 0.003, 0.0191], ["Hf", "4c", 0.4951, 0.25, 0.0757], ["S", "4c", 0.2078, 0.25, 0.3081], ["S", "4c", 0.3193, 0.25, 0.8299], ["S", "4c", 0.497, 0.25, 0.4485], ["S", "8d", 0.0956, 0.036, 0.6598]], "relaxed_in": "r²SCAN", "starting_structure": "a calculated one from the Materials Project"}, "values": {"stable_charges": null, "transition_levels": null}, "ground_state": {"method": "r²SCAN", "program": "our DFT code", "energy_above_hull_meV_per_atom": 25, "magnetic_order_without_4f_moments": "none"}, "notes_on_the_results": {"notes": ["VASP then ran DD-RSH-CAM on five of the defect's structures and on the perfect cell, with the atoms held. Those are the states that were stable in r²SCAN or might become so, with any other spin that lay lowest in PBEsol but that neither of the two could hold, and the hybrid hasn't tested any other charge. The valence-band top is the perfect cell's highest level, moved by r²SCAN's step from its k-point to the true top, and the gap of 2.2 eV is DD-RSH-CAM's by our DFT code. These values leave out spin–orbit coupling, which narrows the ground state's gap by 0.05 eV. The 4f electrons of Er are held in the core, so any band edge, level or trapping that they would bring is left out. DD-RSH-CAM's share of exact exchange falls from 100% at short range to 12% at long range, which is the inverse of the crystal's electronic permittivity, and is half way between at 0.4 Å. Where a band edge is made of d levels whose shell isn't full, DD-RSH-CAM's gap can be far too wide: by 1 to 3 eV in the monoxides from MnO to NiO (Liu et al., 2020, J. Phys.: Condens. Matter 32, 015502). In our tests it is 0.7 eV too wide in TiO₂, whose shell is empty, and in LiCoO₂, whose cobalt has no moment, it is 6.5 eV where HSE06 gives 4.2.", "Its levels in DD-RSH-CAM aren't settled, since at a charge of 0 a carrier has a wide orbital, which in so small a cell gains up to 0.2 eV too much by exchange with itself.", "Counting from the valence-band top, the study from r²SCAN's energies, in HSE06's gap of 2.1 eV, has (+4/+3) at 0.95 eV; (+3/+2) at 1.17 eV; (+2/+1) at 1.60 eV; (+1/0) not settled. That puts (+4/+3) 1.13 eV, (+3/+2) 0.90 eV and (+2/+1) 0.48 eV below HSE06's conduction-band bottom.", "These further numbers aren't settled. By DD-RSH-CAM's own states, at +4, +3, +2, +1 and 0, (+4/+3) lies 1.03 eV above the valence-band top, (+3/+2) lies 0.96 eV below the conduction-band bottom, (+2/+1) lies 0.55 eV below the conduction-band bottom and (+1/0) lies 0.20 eV below the conduction-band bottom. The energy of so spread an electron depends on the cell. At its one k-point, the perfect crystal's lowest empty level lies 0.20 eV above the conduction-band bottom, and the electron gains up to 0.21 eV by exchange with itself."], "on_the_method": {"known_error": "This sort of defect wasn't checked systematically, but donors' levels deeper than 0.1 eV were 0.4 eV from measured ones on average, and anion vacancies' 0.2 eV."}}, "run_times": {"this_property": ["Our DFT code, r²SCAN DFPT permittivity and Born charges with their ground state (32 atoms, 24 k-points, 144-point k-mesh for the field's response in a reduced basis): 6.5 min on 16 vCPUs (AMD EPYC).", "Our DFT code, RPA@r²SCAN dielectric matrix at one q-point with its ground state (32 atoms, 2 k-points, 2,647 empty bands, 100 eV screening cutoff): 6.9 min on 16 vCPUs (Intel Xeon).", "Our DFT code, DD-RSH-CAM single point (32 atoms, 18 k-points): 3.4 min on 32 vCPUs (Intel Xeon).", "Our DFT code, r²SCAN single point (32 atoms, 18 k-points): 33 s on 4 vCPUs (Intel Xeon).", "Our DFT code, HSE06 single point (32 atoms, 18 k-points): 3.0 min on 32 vCPUs (Intel Xeon).", "Our DFT code, r²SCAN single point with band energies (32 atoms, 32 k-points, bands at 4 k-points): 16 s on 16 vCPUs (AMD EPYC).", "Our DFT code, r²SCAN DFPT Γ-point phonons, permittivity and Born charges with their ground state (32 atoms, 24 k-points, 144-point k-mesh for the field's response in a reduced basis): 31 min on 16 vCPUs (AMD EPYC).", "pydefect, finite-size charge corrections, 22 runs: 2 to 3 s each on 4 vCPUs, summing to 55 s.", "Its runs, timed or not, include those on the perfect crystal, and the semilocal search for the defect's structures."]}}